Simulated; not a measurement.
{"formula": "EuB2H6", "space_group": "C2/m", "property": "electric field gradients and quadrupole couplings", "method": {"name": "r²SCAN", "program": "dft", "known_error": "In our tests on 74 crystals, none a known magnet or with a U, 83 quadrupole couplings lay typically 10% from the measured ones, but small ones can be far off, and in four salts with nearly degenerate d orbitals Fe's Mössbauer splittings were mostly 1.6 to 3 times too large."}, "notes": ["The gradients are for atoms at rest. Vzz is the tensor's principal value of largest size. A coupling is the size of eQVzz/h, for the isotope's tabulated quadrupole moment Q (Stone, IAEA, INDC(NDS)-0833, 2021). A site's number counts its element's sites in the structure's order.", "Spin–orbit coupling is left out, which can move the gradients at and beside Eu. In our tests it moved some heavy elements' by next to nothing, and Bi's in Bi₂Se₃ by over half.", "We haven't compared a gradient at Eu with measurement, so the known error doesn't cover it.", "The gradients are those of the magnetic state, whose order, uneven filling of the orbitals or slight distortion can give a site a gradient or an asymmetry that the structure's symmetry forbids. Where it makes a site's atoms differ, the largest is given. An NQR line leaves out the hyperfine field of that order, which would split it.", "Our tests had no ²H.", "The remaining notes are on the crystal's structure and ground state.", "r²SCAN can make the volume of a compound of divalent Eu 5% too small.", "r²SCAN puts europium's filled 4f states too high, so the real gap may be much wider than r²SCAN's.", "r²SCAN can choose the wrong magnetic order, or give one to a crystal that really has none."], "structure": {"cell": {"a": 6.234, "b": 5.87, "c": 5.148, "beta": 125.49}, "sites": [["Eu", "2a", 0, 0, 0], ["B", "4i", 0.355, 0, 0.8063], ["H", "4i", 0.3907, 0, 0.5963], ["H", "8j", 0.2086, 0.1637, 0.7472]], "relaxed_in": "r²SCAN", "starting_structure": "a calculated one from the Alexandria database"}, "values": {"sites": {"Eu": {"Vzz_1e21_V_per_m2": 7.7, "asymmetry": 0.11, "isotope": "151Eu", "quadrupole_coupling_size_MHz": 168, "highest_NQR_line_MHz": 50.3}, "B": {"Vzz_1e21_V_per_m2": -0.91, "asymmetry": 0.46, "Vzz_axis": "at 61° to the line to its nearest atom, an H", "isotope": "11B", "quadrupole_coupling_size_MHz": 0.895, "highest_NQR_line_MHz": 0.463}, "H1": {"Vzz_1e21_V_per_m2": 1.83, "asymmetry": 0.06, "isotope": "2H", "quadrupole_coupling_size_MHz": 0.127, "highest_NQR_line_MHz": 0.097}, "H2": {"Vzz_1e21_V_per_m2": 1.65, "asymmetry": 0.18, "isotope": "2H", "quadrupole_coupling_size_MHz": 0.114, "highest_NQR_line_MHz": 0.09}}}, "ground_state": {"method": "r²SCAN", "program": "dft", "energy_above_hull_meV_per_atom": 14, "magnetic_order": "ferromagnetic"}, "notes_on_the_results": {"notes": ["By Löwdin's projections, B's p orbital along the axis of Vzz holds 0.97 electrons, and the two across it 0.88 each on average. These counts move charge from anions to cations, so they compare only between sites with like neighbours, and to about 0.03 electron. In our tests an imbalance of under 0.2 electron followed the gradient poorly."]}, "run_times": {"this_property": ["r²SCAN single point with electric field gradients (9 atoms, 576 k-points, spin-polarised): 14 s on 16 vCPUs (Intel Xeon).", "r²SCAN single point (9 atoms, 576 k-points, spin-polarised): 16 s on 16 vCPUs (Intel Xeon).", "Together these used 8.0 vCPU-minutes."]}}